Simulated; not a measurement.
{"formula": "GeSi", "crystal": "ordered SiGe", "space_group": "F-43m", "property": "how much a point defect lowers the lattice thermal conductivity", "of": {"defect": "Li between the atoms", "charge": 1, "unpaired_electrons": 0, "masses_amu": {"Li": 6.9}, "1e20_per_cm3_as_percent_of_the_atoms": 0.21}, "series": ["Defects between the atoms in ordered SiGe, at a charge of +1, as scatterers of heat", "Li between the atoms in ordered SiGe, at each charge, as a scatterer of heat", "Li between the atoms in different crystals, at a charge of +1, as a scatterer of heat"], "method": {"programs": "VASP 6.6.1 for the forces, phono3py 4.13 for three-phonon scattering and the Boltzmann equation, FourPhonon 1.3 for four-phonon scattering, and our own scripts for the sum over the three lowest branches, isotope scattering (by Tamura's formula), relaxations, force constants and T-matrix", "steps": ["The defect's spin and starting structure were taken from a separate search of ours in VASP, among several structures. By that search's energies in r²SCAN, set against HSE06's band edges, this is its stable charge for Fermi levels from 0 to 1.07 eV above the valence-band top, in a gap of 1.09 eV.", "It was relaxed in r²SCAN in supercells of 64 and 216 sites, and from r²SCAN's structure in HSE06 and in PBEsol in 64, each at that method's own lattice constants, in a uniform background charge. Since one k-point can distort a defect in the small supercell, r²SCAN relaxed it there with 4 symmetric ones, and the force that one alone then leaves was taken out of the other two methods' relaxations. Its distances and stretching constants are given for the large supercell in r²SCAN, and for the small one in the other two.", "In each of those, force constants were calculated for the guest and its first neighbours, and for any far-moved or spin-bearing atoms and their neighbours, by moves of ±0.02 Å, with symmetry used for equivalent atoms. HSE06 and PBEsol take the change from the small supercell to the large one from r²SCAN. Further out, to about 11 Å, the change in the force constants comes from the defect's strain and the pure crystal's third-order constants.", "Each phonon's rate of scattering is the T-matrix's, which holds to all orders for one defect in an endless crystal (after Mingo and others, 2010). It's averaged over the defect's orientations, multiplied by the concentration, and added to the phonon's other rates. A rate that is given for a frequency is a weighted mean over the phonons within about 12% of it, each scaled to it as the fourth power (or within about 20% and as the square, for the pure crystal's). So near a sharp resonance it can be far from the rate at that very frequency. Mass and bonds interfere, so their separate parts don't add up to the whole. A resonance here is a frequency at which one scattering channel's phase shift rises through an odd multiple of π/2, where that channel scatters as strongly as it can. It may be sharp or very broad, and is counted only if the shift goes on by at least 0.1π before it falls back. The shifts are found with the crystal's spectrum smoothed over about 0.2% of its highest frequency, so a resonance that needs a sharper feature of that spectrum, such as a flat band's edge, isn't counted. In 200 tests on coarser grids of frequencies and wavevectors, 96% gave the same result within 3%. In the others the lowest resonance moved by up to 60%, or was found on only one grid.", "The pure crystal was relaxed in each method, at 0 K and with no thermal expansion. HSE06's was relaxed in r²SCAN with the hybrid's change in the forces and stress added, as found in a supercell of 64 atoms.", "Its harmonic force constants come from moving each atom by ±0.02 Å, in r²SCAN in a supercell of 216 atoms. HSE06's and PBEsol's are those, plus the method's own difference from r²SCAN in 64 atoms. Each supercell has one k-point, away from Γ, and a cutoff of 420 eV. The host's Ge has its d shell in the PAW core. The dipoles' long-range part has VASP's Born charges in PBEsol, and the electronic permittivity in r²SCAN from our DFT code.", "Its third- and fourth-order constants were fitted to the forces in small, randomly shaken supercells, in r²SCAN and in PBEsol. HSE06 has no fit of its own. It takes r²SCAN's, with the third order multiplied by 1.01, the ratio of the two methods' cubic forces in one shaken supercell.", "The conductivity is the lattice's alone, with three-phonon, four-phonon and natural isotope scattering, and is a mean over directions unless one is named. Relaxation times were summed over a mesh of 29,791 wavevectors, except in the three lowest branches, which our own script summed over 6,000 distinct ones that crowd towards Γ. There the three- and four-phonon rates are interpolated, with the three-phonon ones near Γ calculated on meshes two and four times as fine. For longer waves than were calculated, both are taken to fall as the square of the frequency. What the full solution of the Boltzmann equation adds to the relaxation times' result was taken from a mesh of 9,261 wavevectors, and the tunnelling between branches was added."], "known_error": "This method missed our pass mark against measurements at 300 K. For 11 impurities that give few free carriers, r²SCAN's added thermal resistivity is typically off by a factor of 1.6, either way, where the mark was 1.5. The worst three are off by 2.5 to 3, and the conductivity itself typically by 22%. Of 21 pairs of their samples that differ clearly, 15 are in the right order. A twelfth impurity gave no result. No interstitial is in that check. It's much worse for dopants that give free carriers. For five in Si, 3C-SiC and GaN, the measured added resistivity is typically four times r²SCAN's, and can be far more, probably because the carriers' own scattering is left out. So these values aren't those of a crystal with that many free carriers. The change in the force constants is cut off beyond the nearest atoms, in every method alike. Against r²SCAN's own forces for a frozen sound wave, on ten dopants, that put the bonds' part of the scattering off by about 10% in the middle of the acoustic band, and by a typical factor of 1.5 (2.7 at worst) at the lowest frequencies tested, either way. Against published calculations of 12 defects, r²SCAN's added resistivity is within 40% for nine. For three shallow dopants it's about two to four times smaller than theirs, which we haven't explained."}, "results": {"r²SCAN": {"mean_conductivity_at_300_K_without_free_carriers_W_per_m_K": {"pure": 128, "1e17 per cm³": 128, "1e18 per cm³": 128, "1e19 per cm³": 125, "1e20 per cm³": 107, "1e21 per cm³": 65.6}, "defects_per_cm3_that_lower_it_by": {"a tenth": 5.2e+19, "half": "over 1e21"}, "with_1e20_defects_per_cm3": {"fall_at_300_K_percent": 16, "added_thermal_resistivity_at_300_K_m_K_per_kW": 1.5, "conductivity_at_300_K_with_part_of_the_scattering_W_per_m_K": {"the change of the bonds alone, as if the guest had no mass": 106}, "other_conductivities_W_per_m_K": {"at 200 K": {"pure": 194, "with_defects": 161}, "at 400 K": {"pure": 95.0, "with_defects": 81.4}, "at 600 K": {"pure": 61.1, "with_defects": 54.4}, "with boundaries that limit free paths to 20 nm, at 300 K": {"pure": 10.5, "with_defects": 9.28}, "with boundaries that limit free paths to 100 nm, at 300 K": {"pure": 29.5, "with_defects": 24.0}, "with boundaries that limit free paths to 1000 nm, at 300 K": {"pure": 73.1, "with_defects": 58.0}}, "below_which_half_of_the_heat_is_carried_by_relaxation_times_at_300_K": {"frequency_THz": {"pure": 2.1}, "free_path_nm": {"pure": 780}}, "mean_scattering_rates_of_phonons_at_300_K_per_ns": {"0.5 THz": {"by_the_defects": 0.00078, "by_their_bonds_alone": 0.0007, "in_the_pure_crystal": 0.74}, "1 THz": {"by_the_defects": 0.014, "by_their_bonds_alone": 0.013, "in_the_pure_crystal": 1.9}, "1.5 THz": {"by_the_defects": 0.087, "by_their_bonds_alone": 0.081, "in_the_pure_crystal": 2.6}, "2 THz": {"by_the_defects": 0.4, "by_their_bonds_alone": 0.4, "in_the_pure_crystal": 4.0}, "3 THz": {"by_the_defects": 10, "by_their_bonds_alone": 11, "in_the_pure_crystal": 22}, "4 THz": {"by_the_defects": 23, "by_their_bonds_alone": 27, "in_the_pure_crystal": 33}}}, "lowest_resonance": "none up to 4.8 THz, below which over 90% of the pure crystal's heat is carried", "the_guest's_neighbours": [{"to": "4 Ge", "distance_Å": 2.49, "stretching_constant_eV_per_Å2": 2.5}, {"to": "6 Si", "distance_Å": 2.8, "stretching_constant_eV_per_Å2": 0.9}], "principal_stiffnesses_against_moving_that_atom_alone_eV_per_Å2": {"Li": [3.6, 3.6, 3.6]}}, "HSE06": {"mean_conductivity_at_300_K_without_free_carriers_W_per_m_K": {"pure": 133, "1e17 per cm³": 133, "1e18 per cm³": 133, "1e19 per cm³": 130, "1e20 per cm³": 112, "1e21 per cm³": 69.3}, "defects_per_cm3_that_lower_it_by": {"a tenth": 5.2e+19, "half": "over 1e21"}, "with_1e20_defects_per_cm3": {"fall_at_300_K_percent": 16, "added_thermal_resistivity_at_300_K_m_K_per_kW": 1.4, "conductivity_at_300_K_with_part_of_the_scattering_W_per_m_K": {"the change of the bonds alone, as if the guest had no mass": 111}, "other_conductivities_W_per_m_K": {"at 200 K": {"pure": 203, "with_defects": 169}, "at 400 K": {"pure": 99.5, "with_defects": 85.0}, "at 600 K": {"pure": 64.4, "with_defects": 57.2}, "with boundaries that limit free paths to 20 nm, at 300 K": {"pure": 10.7, "with_defects": 9.49}, "with boundaries that limit free paths to 100 nm, at 300 K": {"pure": 30.5, "with_defects": 24.7}, "with boundaries that limit free paths to 1000 nm, at 300 K": {"pure": 75.5, "with_defects": 59.6}}, "below_which_half_of_the_heat_is_carried_by_relaxation_times_at_300_K": {"frequency_THz": {"pure": 2.2}, "free_path_nm": {"pure": 810}}, "mean_scattering_rates_of_phonons_at_300_K_per_ns": {"0.5 THz": {"by_the_defects": 0.00068, "by_their_bonds_alone": 0.0006, "in_the_pure_crystal": 0.68}, "1 THz": {"by_the_defects": 0.012, "by_their_bonds_alone": 0.011, "in_the_pure_crystal": 1.9}, "1.5 THz": {"by_the_defects": 0.076, "by_their_bonds_alone": 0.07, "in_the_pure_crystal": 2.6}, "2 THz": {"by_the_defects": 0.35, "by_their_bonds_alone": 0.35, "in_the_pure_crystal": 3.8}, "3 THz": {"by_the_defects": 9.9, "by_their_bonds_alone": 11, "in_the_pure_crystal": 22}, "4 THz": {"by_the_defects": 23, "by_their_bonds_alone": 27, "in_the_pure_crystal": 30}}}, "lowest_resonance": {"frequency_THz": 4.9}, "the_guest's_neighbours": [{"to": "4 Ge", "distance_Å": 2.48, "stretching_constant_eV_per_Å2": 2.5}, {"to": "6 Si", "distance_Å": 2.79, "stretching_constant_eV_per_Å2": 0.9}], "principal_stiffnesses_against_moving_that_atom_alone_eV_per_Å2": {"Li": [3.5, 3.5, 3.5]}}, "PBEsol": {"mean_conductivity_at_300_K_without_free_carriers_W_per_m_K": {"pure": 107, "1e17 per cm³": 107, "1e18 per cm³": 107, "1e19 per cm³": 105, "1e20 per cm³": 90.1, "1e21 per cm³": 55.4}, "defects_per_cm3_that_lower_it_by": {"a tenth": 5.2e+19, "half": "over 1e21"}, "with_1e20_defects_per_cm3": {"fall_at_300_K_percent": 16, "added_thermal_resistivity_at_300_K_m_K_per_kW": 1.8, "conductivity_at_300_K_with_part_of_the_scattering_W_per_m_K": {"the change of the bonds alone, as if the guest had no mass": 89.4}, "other_conductivities_W_per_m_K": {"at 200 K": {"pure": 168, "with_defects": 138}, "at 400 K": {"pure": 77.5, "with_defects": 66.8}, "at 600 K": {"pure": 48.1, "with_defects": 43.4}, "with boundaries that limit free paths to 20 nm, at 300 K": {"pure": 9.7, "with_defects": 8.48}, "with boundaries that limit free paths to 100 nm, at 300 K": {"pure": 26.1, "with_defects": 20.8}, "with boundaries that limit free paths to 1000 nm, at 300 K": {"pure": 61.0, "with_defects": 48.1}}, "below_which_half_of_the_heat_is_carried_by_relaxation_times_at_300_K": {"frequency_THz": {"pure": 1.9}, "free_path_nm": {"pure": 840}}, "mean_scattering_rates_of_phonons_at_300_K_per_ns": {"0.5 THz": {"by_the_defects": 0.0012, "by_their_bonds_alone": 0.0011, "in_the_pure_crystal": 0.9}, "1 THz": {"by_the_defects": 0.022, "by_their_bonds_alone": 0.02, "in_the_pure_crystal": 2.1}, "1.5 THz": {"by_the_defects": 0.15, "by_their_bonds_alone": 0.14, "in_the_pure_crystal": 2.7}, "2 THz": {"by_the_defects": 1.1, "by_their_bonds_alone": 1.1, "in_the_pure_crystal": 7.5}, "3 THz": {"by_the_defects": 26, "by_their_bonds_alone": 28, "in_the_pure_crystal": 34}, "4 THz": {"by_the_defects": 28, "by_their_bonds_alone": 31, "in_the_pure_crystal": 35}}}, "lowest_resonance": {"frequency_THz": 4.4}, "the_guest's_neighbours": [{"to": "4 Ge", "distance_Å": 2.49, "stretching_constant_eV_per_Å2": 2.4}, {"to": "6 Si", "distance_Å": 2.8, "stretching_constant_eV_per_Å2": 0.8}], "principal_stiffnesses_against_moving_that_atom_alone_eV_per_Å2": {"Li": [3.3, 3.3, 3.3]}}}, "agreement": "At 300 K, 1e20 of these defects per cm³ lower the mean conductivity by 16% in r²SCAN, 16% in HSE06 and 16% in PBEsol. So the methods roughly agree on the added resistivity, whose largest value is 1.24 times the smallest. The lowest resonance is at 4.9 THz in HSE06 and 4.4 THz in PBEsol, but r²SCAN has none in the range that was searched.", "structure": {"host": {"cell_in_Å": {"r²SCAN": {"a": 5.553}, "HSE06": {"a": 5.546}, "PBEsol": {"a": 5.56}}, "sites_in_r²SCAN": [["Ge", "4a", 0.0, 0.0, 0.0], ["Si", "4c", 0.25, 0.25, 0.25]], "starting_structure": "a calculated one from the Materials Project"}, "the_guest's_place_in_r²SCAN_as_fractions_of_the_cell": [0.25, 0.25, 0.75], "nearby_atoms_in_r²SCAN_in_Å_from_the_guest_with_x_along_a_and_y_in_the_plane_of_a_and_b": [["Li", 0.0, 0.0, 0.0], ["Ge", -1.44, -1.44, 1.44], ["Ge", 1.44, 1.44, 1.43], ["Ge", -1.43, 1.44, -1.44], ["Ge", 1.44, -1.43, -1.44], ["Si", 0.0, 0.0, 2.8], ["Si", -2.8, 0.0, 0.0], ["Si", 0.0, 2.8, 0.0], ["Si", 0.0, -2.8, 0.0], ["Si", 2.8, 0.0, 0.0], ["Si", 0.0, 0.0, -2.8]]}, "notes": {"on all the methods": ["These values are for this defect alone, spread at random, with no clusters or precipitates. The higher concentrations may be far more than the crystal can dissolve.", "A charged defect comes with free carriers or with other defects that balance its charge, and their own scattering is left out, as is any heat that carriers conduct. For a shallow dopant, the free carriers can scatter more than the dopant does.", "Spin–orbit coupling is left out.", "In r²SCAN, the added resistivity at 1e20 per cm³ changes by 0.81% without the finest mesh of wavevectors, by relaxation times.", "The real material's atoms are disordered, which scatters phonons strongly. This ordered model conducts much better, so a defect lowers its conductivity by a larger share.", "The pure crystal's own force constants and scattering rates were calculated once beforehand, in 105 core-hours, which the runs below leave out.", "VASP prints its BRMIX warning once in a charged cell's first, rough run, since that starts from neutral atoms' density. That one is harmless."]}, "run_times": ["r²SCAN relaxation in VASP, 2 runs (65 to 217 atoms): 286 to 429 s each on 32 vCPUs (AMD EPYC, Intel Xeon).", "r²SCAN relaxation in VASP (65 atoms): 45 s on 16 vCPUs (AMD EPYC).", "r²SCAN force constants in VASP (65 atoms): 519 s on 16 vCPUs (AMD EPYC).", "the change in the force constants, and the supercell's stability, 4 runs: 1 to 3 s each on 4 vCPUs (AMD EPYC, Intel Xeon).", "r²SCAN force constants in VASP, 3 runs (217 atoms): 833 to 1,888 s each on 32 vCPUs (AMD EPYC, Intel Xeon).", "the T-matrix, and the Boltzmann equation in phono3py, 3 runs: 284 to 425 s each on 16 vCPUs (AMD EPYC, Intel Xeon).", "the scattering's phase shifts, for any resonances, 3 runs: 77 to 97 s each on 16 vCPUs (AMD EPYC, Intel Xeon).", "HSE06 relaxation in VASP (65 atoms): 243 s on 16 vCPUs (Intel Xeon).", "HSE06 force constants in VASP (65 atoms): 1,523 s on 16 vCPUs (AMD EPYC).", "PBEsol relaxation in VASP (65 atoms): 39 s on 16 vCPUs (Intel Xeon).", "PBEsol force constants in VASP (65 atoms): 198 s on 16 vCPUs (AMD EPYC)."]}